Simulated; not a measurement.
{"formula": "Na6MnTe4", "space_group": "P6_3mc", "property": "refractive index and optical absorption", "method": {"name": "r²SCAN+rVV10 by independent particles, moved to HSE06's gap, without excitons, local fields, phonons or spin–orbit coupling", "program": "dft", "known_error": "We have no test on magnets, and in our tests on 54 other crystals with direct gaps over 1.2 eV, it missed the refractive index measured below the gap by 3% on average."}, "notes": ["In a magnet one shift for all transitions is crude, and those within an ion's own shell, which colour many such crystals, are missing. If p, d or f levels of Te form a band edge, spin–orbit coupling mixes them, which can shrink the spread between polarisations.", "Spin–orbit coupling, which is left out, narrows the band gap by an estimated 0.10 eV, and may move the onsets by as much.", "The onsets share the error of HSE06's gap. In our tests on eight chalcogenides of divalent manganese, HSE06 missed the measured gap by 0.3 eV on average, and was about 1 eV too narrow in the one oxide.", "The remaining notes are on the crystal's structure and ground state.", "Without a U, the gap in r²SCAN+rVV10 of a compound with moments on an open d shell can be several times too narrow.", "With spin–orbit coupling a gap in r²SCAN+rVV10 is usually too narrow, so it needn't be nearer the real one than the gap without.", "r²SCAN+rVV10 can choose the wrong magnetic order, or give one to a crystal that really has none."], "caution": "Some of these results are doubtful; see the notes after them.", "values": {"refractive_index_at_long_wavelengths": 2.2, "electronic_permittivity": 4.85, "refractive_index_at_589_nm": 2.38, "refractive_index_at_589_nm_by_polarisation": {"across c": 2.38, "along c": 2.39}, "birefringence_at_long_wavelengths": 0.004, "birefringence_at_589_nm": 0.007, "abbe_number": null, "onset_of_direct_absorption_at_1_per_μm_eV": 2.7, "onset_above_band_gap_eV": 0.1, "onset_of_direct_absorption_at_10_per_μm_eV": 3.31, "direct_absorption_at_589_nm_per_μm": 0, "efficiency_of_an_ideal_solar_cell_0.5_μm_thick_by_direct_absorption_percent": 8.9}, "structure": {"cell": {"a": 9.999, "c": 7.62}, "sites": [["Na", "6c", 0.1498, 0.8502, 0], ["Na", "6c", 0.4738, 0.5262, 0.3271], ["Mn", "2b", "1/3", "2/3", 0.7056], ["Te", "2b", "1/3", "2/3", 0.0644], ["Te", "6c", 0.1842, 0.8158, 0.5964]], "relaxed_in": "r²SCAN+rVV10", "starting_structure": "a measured one from the Crystallography Open Database"}, "ground_state": {"method": "r²SCAN+rVV10", "program": "dft", "energy_above_hull_meV_per_atom": 6, "magnetic_order": "antiferromagnetic"}, "notes_on_the_results": {"notes": ["Every transition is moved up by 0.33 eV, which makes the least direct gap 2.60 eV, as in HSE06. That is also its band gap.", "The transition across r²SCAN+rVV10's least direct gap is allowed: its Kane energy 2|p|²/m is 1.91 eV, as a mean over polarisations (0.04 across c and 5.6 along c).", "Some polarisation reaches 1 per μm at 2.61 eV, and at 2.85 eV all of them do, a spread of 0.24 eV. By axis, it is first reached at 2.80 eV across c and 2.61 eV along c.", "Up to 10 eV, the mean ε₂, smoothed, has a peak of 8.3 at 6.0 eV.", "The mean index rises by 0.1929 from 656 to 486 nm, for an Abbe number of 7.2, which doesn't count, since the crystal absorbs at or near those wavelengths.", "Sunlight (AM1.5G) offers 5.1 mA/cm² above the band gap of 2.60 eV, of which a film 500 nm thick on a mirror, with no reflection at its front, absorbs 4.2. With only the radiative loss of a perfect absorber with that gap, a film's efficiency would be 8.9%.", "The order of its spins splits polarisations that the given structure makes alike, so the spread of the onsets is unsure, and the birefringence may owe something to that order.", "The remaining notes are on the crystal's structure and ground state.", "The ground state's band edges weren't searched for again with spin–orbit coupling, so its gap with that may be too wide."]}, "run_times": {"this_property": ["HSE06 single point (44 atoms, 4 k-points, spin-polarised): 61 s on 32 vCPUs (AMD EPYC).", "PBEsol+U single point (44 atoms, 3 k-points, spin-polarised): 31 s on 4 vCPUs (AMD EPYC).", "HSE06 single point (44 atoms, 4 k-points, spin-polarised): 22 min on 32 vCPUs (AMD EPYC).", "r²SCAN+rVV10 single point with independent-particle optics (44 atoms, 48 k-points, 250 empty bands, spin-polarised): 2.8 h on 32 vCPUs (AMD EPYC).", "r²SCAN+rVV10 single point with independent-particle optics (44 atoms, 48 k-points, 1 k-point for the optics, 102 empty bands, spin-polarised): 9.6 min on 16 vCPUs (AMD EPYC).", "Together these used 103 vCPU-hours."]}}